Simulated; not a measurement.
{"material": "amorphous SiO₂/largely crystalline HfO₂ with an oxide layer of 50% In and 50% Nb", "family": "dipole layers between amorphous silica and largely crystalline hafnia", "design": {"dopant": "Nb", "codopant": "In", "share": 50}, "added_cations_1e14_per_cm2": {"In": 3.63, "Nb": 3.63}, "method": "Learned potentials made this structure. NEP89 quenched the two films, and PET-MAD relaxed them, and then, with every mass set to 25 u, melted the middle of the stack at 5000 K, held it at 3200 K for 4.5 ps, cooled it to 1400 K in 9 ps and then to 100 K, and relaxed it. r²SCAN at 500 eV (PAW, Γ point, dipole correction) then relaxed it for up to 12 steps, towards 0.12 eV/Å. Atoms tagged 0 stayed where the potentials put them, and those tagged 2 moved as one body. The undoped stacks' and crystalline oxides' values were calculated beforehand in the DFT code, with the same PAW files. A threshold shift is the vacuum step of a blank, which is the same stack with a layer of HfO₂, less this stack's.", "check_against_measurements": "This method missed its check: for six elements, differences between mean shifts were 0.32 V off, where 0.25 was allowed and predicting no change gives 0.44. That supports a large change's direction, and not its size. The other quantities are unchecked. No measured shift was compared for In. No measured shift was compared for Nb.", "limits": "There is no silicon channel, gate metal or fixed charge, and the layer was put at the interface by hand. The potentials have no explicit long-range electrostatics. PET-MAD's energies favour large dipoles more than r²SCAN's do, so it probably exaggerates differences between layers. The slab's free faces can set its gap. The melt's height is fixed by an assumed volume for each oxide, which the added thickness mostly repeats.", "note": "This is one small glass. Its step scatters from glass to glass by 0.6 to 1.2 V, depending on the layer, so only the mean of many is a prediction. A state's shares are as the DFT code divides it among the atoms, and another division would give other shares.", "zero_of_the_shifts": "The blank only adds HfO₂ to HfO₂, which should shift nothing, yet its vacuum step lies 0.26 ± 0.05 V from that of the stack with no layer, for an unknown cause. So the zero of these shifts is unsure by about that much, and those from the blank were mostly more negative than the measured ones. This layer's mean shift is negative from the blank and positive from the stack with no layer, so the calculation doesn't show which way it moves a threshold.", "threshold_shift_of_all_cells_V": {"mean": -0.036, "standard_error": 0.068, "cells": 126, "mean_from_the_stack_with_no_layer": 0.229}, "r2SCAN": {"vacuum_step_hafnia_less_silica_eV": -1.578, "slab_gap_eV": 3.371, "highest_filled_state_shares": {"Si": 0.01, "O": 0.95, "Hf": 0.03, "In": 0.01, "Nb": 0.0}, "lowest_empty_state_shares": {"Si": 0.01, "O": 0.34, "Hf": 0.06, "In": 0.11, "Nb": 0.48}, "threshold_shift_V": -0.038, "largest_force_left_eV_per_angstrom": 0.066, "dopants": {"In": {"effective_coordination_number": 4.6, "oxygen_bond_angstrom": 2.103, "share_of_its_oxygens_on_Si": 0.38, "share_of_its_oxygens_on_Hf": 0.5}, "Nb": {"effective_coordination_number": 4.46, "oxygen_bond_angstrom": 1.893, "share_of_its_oxygens_on_Si": 0.12, "share_of_its_oxygens_on_Hf": 0.59}}, "Si_O_Si_bridges": 44, "oxygens_on_one_Si": 8, "O_O_bonds": 0}, "structure_from_the_learned_potentials": {"cell_angstrom": [10.5, 10.5, 29.0], "elements": "Si O Si O O O O O O Si O O O O Si Si O Si O Si O O O O Si O Si Si O O Si O O Si Si Si O O O Si O Si O O O Si Si Si Si O O O O O O O O O O O Si Si O O Si O O Si O O O O Hf O O O O O O O O O O O Hf Hf Hf O Hf O O O O O Hf Hf O O Hf O Hf O O O Hf O O O O Hf Hf O O Hf O O O O Hf Hf O O Hf Hf O O Hf O O Hf O O O Hf Hf O O O Hf O Hf O Hf O O O In O O O Nb In O O O O Nb O O In Nb O Nb O In O O O", "tags": "111010101100101011100001100001100000100110101101111001101110001000011100111121222112111212221112212122221211222122212111211211122111122112212222111111111111111111111111", "positions_angstrom": [[3.983, 6.856, 13.406], [0.063, 0.808, 10.214], [2.442, 8.519, 11.456], [9.895, 1.526, 5.994], [6.08, 3.491, 12.205], [2.95, 8.216, 5.272], [3.584, 8.225, 12.571], [3.954, 6.67, 8.696], [7.045, 0.053, 14.04], [7.989, 9.541, 13.199], [7.539, 0.433, 5.225], [5.524, 9.154, 5.197], [1.592, 7.148, 11.44], [8.316, 4.594, 7.637], [6.427, 9.861, 10.732], [4.426, 3.384, 8.52], [0.677, 1.424, 12.72], [7.25, 4.186, 8.81], [1.845, 2.662, 10.252], [0.412, 2.685, 6.537], [1.203, 8.597, 7.183], [1.874, 0.763, 8.161], [1.94, 2.366, 6.12], [7.607, 5.31, 9.921], [8.653, 5.106, 11.137], [10.326, 4.081, 5.972], [7.068, 9.426, 5.667], [8.041, 10.284, 8.266], [0.317, 2.795, 8.166], [5.468, 8.87, 9.855], [0.171, 0.214, 11.744], [9.375, 7.399, 7.217], [2.1, 6.208, 6.766], [9.219, 7.242, 5.6], [4.06, 9.236, 5.926], [2.875, 1.327, 6.971], [9.277, 10.186, 12.378], [3.12, 4.274, 8.191], [8.546, 5.795, 5.275], [5.97, 2.51, 10.849], [7.724, 5.56, 12.424], [1.636, 7.568, 5.993], [9.816, 6.187, 11.003], [5.764, 4.244, 8.166], [7.181, 2.844, 9.789], [6.23, 4.974, 12.914], [8.265, 1.59, 6.102], [4.207, 8.301, 8.981], [0.571, 6.809, 10.26], [5.899, 0.887, 11.129], [7.72, 10.141, 9.801], [0.289, 7.352, 5.067], [3.415, 0.221, 5.927], [9.349, 3.691, 11.376], [2.98, 8.788, 9.943], [9.588, 9.929, 7.931], [4.608, 2.957, 10.083], [0.396, 9.384, 16.571], [6.966, 9.026, 12.01], [7.849, 1.303, 7.681], [10.303, 8.498, 7.98], [2.657, 5.803, 8.241], [1.365, 5.854, 9.234], [7.112, 9.356, 7.299], [8.732, 4.411, 6.093], [4.313, 8.902, 7.478], [8.168, 8.371, 5.066], [1.025, 1.736, 9.218], [1.405, 9.676, 11.836], [0.031, 8.13, 9.52], [4.19, 2.051, 7.617], [7.878, 3.098, 5.601], [6.111, 1.592, 19.611], [2.883, 2.353, 15.841], [1.029, 4.509, 16.406], [2.407, 8.56, 18.004], [0.777, 4.292, 23.934], [1.828, 3.422, 19.052], [4.279, 4.292, 23.934], [0.778, 9.541, 23.934], [9.53, 1.882, 21.924], [4.224, 8.428, 20.073], [10.222, 5.516, 13.902], [7.779, 9.54, 23.933], [8.166, 4.852, 18.084], [6.095, 10.428, 15.832], [4.183, 9.674, 18.453], [4.28, 9.54, 23.934], [2.278, 8.876, 15.942], [6.029, 9.858, 22.114], [6.027, 1.885, 21.924], [9.53, 9.857, 22.113], [7.818, 0.731, 20.314], [5.75, 2.059, 16.018], [2.623, 1.824, 19.788], [2.528, 8.39, 23.505], [4.275, 7.1, 23.872], [0.815, 5.956, 20.266], [9.53, 3.141, 23.506], [9.229, 8.783, 18.587], [4.279, 5.725, 22.404], [7.781, 4.291, 23.934], [7.781, 7.099, 23.874], [4.28, 1.851, 23.881], [9.676, 7.274, 19.818], [2.528, 4.61, 22.116], [5.16, 7.77, 17.944], [4.304, 0.666, 20.272], [9.53, 4.605, 22.112], [6.029, 3.14, 23.507], [9.53, 8.39, 23.505], [7.991, 0.118, 16.503], [0.779, 7.099, 23.878], [4.28, 0.478, 22.408], [2.523, 7.136, 21.92], [4.195, 5.841, 20.298], [0.78, 1.85, 23.88], [2.113, 10.395, 14.589], [5.741, 6.856, 19.685], [5.774, 6.626, 16.354], [2.531, 1.888, 21.926], [8.414, 3.836, 16.456], [9.349, 2.06, 19.819], [2.529, 3.142, 23.509], [0.751, 0.915, 20.281], [4.123, 9.819, 16.357], [0.597, 9.922, 18.533], [6.03, 4.608, 22.116], [6.03, 7.133, 21.922], [2.533, 7.273, 19.797], [7.813, 6.291, 20.127], [2.46, 0.482, 18.353], [0.847, 8.531, 20.029], [7.78, 0.475, 22.407], [0.778, 5.727, 22.404], [5.881, 0.245, 18.157], [8.616, 8.337, 14.157], [7.779, 1.849, 23.876], [0.78, 0.478, 22.407], [7.478, 2.966, 19.033], [7.781, 5.724, 22.405], [9.532, 7.133, 21.922], [6.029, 8.39, 23.504], [2.53, 9.862, 22.117], [1.522, 7.121, 15.383], [0.033, 1.699, 15.451], [8.723, 8.652, 16.49], [9.868, 6.136, 18.139], [2.762, 5.792, 13.49], [4.372, 7.289, 14.915], [0.955, 4.888, 18.284], [0.784, 3.341, 11.825], [4.44, 2.672, 18.642], [9.903, 1.118, 18.193], [9.787, 3.884, 19.118], [1.61, 3.525, 13.724], [4.388, 3.046, 16.743], [6.256, 5.54, 18.163], [6.571, 8.499, 15.941], [8.816, 1.911, 16.553], [1.555, 1.669, 14.584], [6.492, 5.243, 14.509], [1.344, 5.385, 14.708], [7.973, 6.514, 16.46], [8.394, 6.23, 14.426], [4.499, 4.8, 16.335], [5.088, 6.038, 12.5], [2.401, 6.004, 18.24]]}, "structure_after_r2SCAN": {"cell_angstrom": [10.5, 10.5, 29.0], "elements": "Si O Si O O O O O O Si O O O O Si Si O Si O Si O O O O Si O Si Si O O Si O O Si Si Si O O O Si O Si O O O Si Si Si Si O O O O O O O O O O O Si Si O O Si O O Si O O O O Hf O O O O O O O O O O O Hf Hf Hf O Hf O O O O O Hf Hf O O Hf O Hf O O O Hf O O O O Hf Hf O O Hf O O O O Hf Hf O O Hf Hf O O Hf O O Hf O O O Hf Hf O O O Hf O Hf O Hf O O O In O O O Nb In O O O O Nb O O In Nb O Nb O In O O O", "tags": "111010101100101011100001100001100000100110101101111001101110001000011100111121222112111212221112212122221211222122212111211211122111122112212222111111111111111111111111", "positions_angstrom": [[4.117, 6.866, 13.268], [0.064, 0.805, 10.182], [2.464, 8.528, 11.407], [9.895, 1.526, 5.994], [6.092, 3.457, 12.194], [2.95, 8.216, 5.272], [3.663, 8.228, 12.458], [3.954, 6.67, 8.696], [7.141, 0.004, 13.935], [8.056, 9.454, 13.114], [7.539, 0.433, 5.225], [5.524, 9.154, 5.197], [1.589, 7.172, 11.442], [8.316, 4.594, 7.637], [6.432, 9.83, 10.721], [4.426, 3.384, 8.52], [0.671, 1.434, 12.681], [7.25, 4.171, 8.804], [1.912, 2.612, 10.218], [0.412, 2.685, 6.537], [1.203, 8.597, 7.183], [1.874, 0.763, 8.161], [1.94, 2.366, 6.12], [7.603, 5.286, 9.926], [8.716, 5.057, 11.076], [10.326, 4.081, 5.972], [7.068, 9.426, 5.667], [8.041, 10.284, 8.266], [0.317, 2.795, 8.166], [5.462, 8.85, 9.849], [0.203, 0.211, 11.703], [9.375, 7.399, 7.217], [2.1, 6.208, 6.766], [9.219, 7.242, 5.6], [4.06, 9.236, 5.926], [2.875, 1.327, 6.971], [9.333, 10.111, 12.306], [3.12, 4.274, 8.191], [8.546, 5.795, 5.275], [5.981, 2.479, 10.836], [7.845, 5.42, 12.424], [1.636, 7.568, 5.993], [9.816, 6.199, 10.975], [5.764, 4.244, 8.166], [7.186, 2.822, 9.775], [6.306, 4.948, 12.867], [8.265, 1.59, 6.102], [4.21, 8.293, 8.966], [0.578, 6.822, 10.256], [5.906, 0.857, 11.13], [7.719, 10.131, 9.796], [0.289, 7.352, 5.067], [3.415, 0.221, 5.927], [9.457, 3.659, 11.236], [2.961, 8.786, 9.884], [9.588, 9.929, 7.931], [4.62, 2.939, 10.077], [0.516, 9.358, 16.417], [6.999, 8.95, 11.955], [7.849, 1.303, 7.681], [10.303, 8.498, 7.98], [2.657, 5.803, 8.241], [1.373, 5.859, 9.24], [7.112, 9.356, 7.299], [8.732, 4.411, 6.093], [4.313, 8.902, 7.478], [8.168, 8.371, 5.066], [1.03, 1.732, 9.204], [1.467, 9.711, 11.795], [0.04, 8.142, 9.519], [4.19, 2.051, 7.617], [7.878, 3.098, 5.601], [6.234, 1.619, 19.43], [3.029, 2.32, 15.73], [1.204, 4.485, 16.289], [2.527, 8.576, 17.861], [0.896, 4.331, 23.767], [1.91, 3.441, 18.957], [4.398, 4.332, 23.767], [0.897, 9.581, 23.768], [9.649, 1.922, 21.758], [4.335, 8.455, 19.943], [10.4, 5.476, 13.798], [7.897, 9.58, 23.767], [8.278, 4.889, 17.902], [6.206, 10.459, 15.724], [4.292, 9.692, 18.316], [4.399, 9.58, 23.767], [2.416, 8.874, 15.79], [6.148, 9.898, 21.948], [6.146, 1.924, 21.758], [9.649, 9.897, 21.947], [7.938, 0.787, 20.152], [5.906, 2.113, 15.892], [2.743, 1.841, 19.625], [2.647, 8.43, 23.338], [4.394, 7.14, 23.705], [0.928, 5.984, 20.106], [9.648, 3.18, 23.34], [9.333, 8.811, 18.437], [4.398, 5.765, 22.237], [7.9, 4.331, 23.768], [7.9, 7.139, 23.708], [4.399, 1.89, 23.714], [9.79, 7.295, 19.649], [2.647, 4.649, 21.949], [5.224, 7.763, 17.812], [4.432, 0.685, 20.107], [9.649, 4.644, 21.945], [6.148, 3.18, 23.341], [9.649, 8.429, 23.339], [8.113, 0.157, 16.363], [0.898, 7.138, 23.712], [4.399, 0.518, 22.242], [2.642, 7.176, 21.754], [4.309, 5.863, 20.135], [0.899, 1.89, 23.713], [2.229, 10.389, 14.453], [5.851, 6.86, 19.521], [5.876, 6.655, 16.208], [2.65, 1.928, 21.759], [8.615, 3.931, 16.229], [9.485, 2.08, 19.648], [2.648, 3.182, 23.342], [0.86, 0.933, 20.119], [4.243, 9.833, 16.22], [0.71, 9.939, 18.372], [6.149, 4.648, 21.949], [6.149, 7.173, 21.756], [2.651, 7.304, 19.632], [7.935, 6.304, 19.953], [2.57, 0.496, 18.201], [0.958, 8.556, 19.868], [7.899, 0.515, 22.24], [0.897, 5.767, 22.238], [6.007, 0.246, 18.013], [8.68, 8.241, 14.058], [7.898, 1.889, 23.71], [0.899, 0.517, 22.241], [7.598, 2.945, 18.745], [7.9, 5.764, 22.238], [9.651, 7.173, 21.756], [6.148, 8.43, 23.337], [2.649, 9.901, 21.95], [1.714, 7.09, 15.265], [0.184, 1.695, 15.418], [8.839, 8.683, 16.338], [9.999, 6.169, 17.967], [2.937, 5.76, 13.349], [4.506, 7.332, 14.767], [1.068, 4.904, 18.151], [0.874, 3.351, 11.773], [4.539, 2.697, 18.502], [10.026, 1.14, 18.031], [9.87, 3.924, 18.963], [1.794, 3.494, 13.626], [4.507, 3.076, 16.6], [6.352, 5.533, 18.006], [6.687, 8.534, 15.891], [8.897, 1.972, 16.413], [1.665, 1.661, 14.491], [6.543, 5.246, 14.457], [1.534, 5.357, 14.594], [8.068, 6.524, 16.357], [8.552, 6.087, 14.387], [4.541, 4.83, 16.188], [5.252, 6.075, 12.383], [2.514, 6.016, 18.095]]}, "run_times": ["melt and quench of 2 cells with the learned potential PET-MAD, 64 runs (168 atoms): 4,223 to 6,777 s each on 4 vCPUs (AMD EPYC).", "r²SCAN relaxation, 127 runs (168 atoms): 143 to 1,041 s each on 16 vCPUs (AMD EPYC, Intel Xeon).", "HSE06 single point, 4 runs (168 atoms): 606 to 761 s each on 16 vCPUs (AMD EPYC, Intel Xeon)."]}